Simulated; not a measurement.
{"formula": "V12PtSn3", "space_group": "Pmmm", "property": "Mössbauer parameters", "of": {"nucleus": "119Sn"}, "method": {"name": "r²SCAN", "program": "dft", "known_error": "In our tests its isomer shifts missed 27 measured ones by 0.12 mm/s on average, and its splittings were typically a quarter off, and too large for tin(II)."}, "notes": ["The parameters are for atoms at rest. Velocities are for the γ ray of 23.87 keV. The splitting has the sign of eQVzz, for the excited level's tabulated quadrupole moment Q of −132 mb (Stone, IAEA, INDC(NDS)-0833, 2021). A site's number counts its element's sites in the structure's order.", "The hyperfine field rests on the calculated magnetic order, leaves out its orbital and dipolar parts, and isn't given as a value. At Sb in Pd₂MnSb it was 15% too large (Phys. Rev. C 13, OSTI 7362589).", "The isomer shift is against CaSnO₃ or SnO₂, from the density at the nucleus by a straight line that is fitted to the measured shifts of 27 sites. How well it ranks similar crystals hasn't been tested.", "Spin–orbit coupling is left out, which can move the gradients at and beside Pt and Sn. In our tests it moved some heavy elements' by next to nothing, and Bi's in Bi₂Se₃ by over half.", "The gradients are those of the magnetic state, whose order, uneven filling of the orbitals or slight distortion can give a site a gradient or an asymmetry that the structure's symmetry forbids.", "The remaining notes are on the crystal's structure and ground state.", "r²SCAN can give a metal moments that are too large, or that the real one lacks, and can choose the wrong order."], "caution": "The crystal's structure or ground state is in some doubt; see the notes after the results.", "values": {"sites": {"Sn1": {"isomer_shift_mm_per_s": 1.44, "quadrupole_splitting_mm_per_s": -0.26, "Vzz_1e21_V_per_m2": 3.14, "asymmetry": 0.32, "Vzz_axis": "along c", "contact_hyperfine_field_T": null}, "Sn2": {"isomer_shift_mm_per_s": 1.46, "quadrupole_splitting_mm_per_s": -0.12, "Vzz_1e21_V_per_m2": 1.39, "asymmetry": 0.09, "Vzz_axis": "at 47° to its shortest bond (to V)", "contact_hyperfine_field_T": null}}, "mean_isomer_shift_mm_per_s": 1.45}, "structure": {"cell": {"a": 4.956, "b": 4.926, "c": 9.867}, "sites": [["V", "2m", 0, 0.2577, 0], ["V", "2n", 0, 0.2496, 0.5], ["V", "2s", 0.5, 0, 0.1176], ["V", "2s", 0.5, 0, 0.3688], ["V", "4x", 0.2536, 0.5, 0.242], ["Pt", "1f", 0.5, 0.5, 0], ["Sn", "1h", 0.5, 0.5, 0.5], ["Sn", "2q", 0, 0, 0.2495]], "relaxed_in": "r²SCAN", "starting_structure": "a calculated one from the Alexandria database"}, "ground_state": {"method": "r²SCAN", "program": "dft", "energy_above_hull_meV_per_atom": 38, "magnetic_order": "antiferromagnetic"}, "notes_on_the_results": {"notes": ["At Sn1 the calculation gives a contact hyperfine field of zero.", "At Sn2 the calculation gives a contact hyperfine field of zero.", "By Löwdin's projections, Sn1's valence shell holds 1.34 s and 3.44 p electrons, of which the p orbital along the axis of Vzz holds 1.14 electrons, and the two across it 1.15 each on average; Sn2's valence shell holds 1.34 s and 3.41 p electrons, of which the p orbital along the axis of Vzz holds 1.13 electrons, and the two across it 1.14 each on average. These counts move charge from anions to cations, so they compare only between sites with like neighbours, and to about 0.03 electron. In our tests an imbalance of under 0.2 electron followed the gradient poorly. In a few test crystals an s electron was worth about +3.6 mm/s of shift, and a p electron −0.4.", "The remaining notes are on the crystal's structure and ground state.", "In its magnetic order, a distortion shifts atoms by up to 0.01 Å, which is averaged out in the structure that is given."]}, "run_times": {"this_property": ["r²SCAN single point with electric field gradients, 2 runs (32 atoms, spin-polarised): 4.4 min (108 k-points) and 9.1 min (224 k-points) on 16 vCPUs (AMD EPYC).", "r²SCAN single point (32 atoms, 192 k-points, spin-polarised): 7.7 min on 16 vCPUs (AMD EPYC).", "Together these used 5.7 vCPU-hours."]}}